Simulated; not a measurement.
{"formula": "BaCaMnSe3", "space_group": "Cmcm", "property": "infrared spectrum", "method": {"name": "r²SCAN+rVV10, from the harmonic vibrations at Γ and the Born charges, with those charges from Berry phases, and with the electronic permittivity in HSE06", "program": "dft", "known_error": "In our tests of r²SCAN on 200 measured infrared and Raman lines of 41 crystals, half of the frequencies were within 1.6% and nine in ten within 7%, soft ones worst, but no intensity was compared with a measurement; none of those tests was on a magnet."}, "notes": ["By symmetry, the optical modes are 5Ag + 4B1g + B2g + 5B3g, seen in Raman spectra alone; 6B1u + 6B2u + 4B3u, seen in infrared spectra alone; and 2Au, seen in neither.", "Only a few kinds of bond are examined in naming a mode's motion, so it may also stretch others.", "The magnetic order has less symmetry than the atoms, and the modes are averaged over its domains, so any splitting that it causes is left out.", "The lines are at their harmonic, transverse frequencies. Stability away from Γ wasn't calculated. Intensities are areas, averaged over directions and for a mole of the formula as it's written. A relative one has the largest as 100, and is null where symmetry forbids the line. Brackets give the direction of the field that is absorbed. Only the main shares of the kinetic energy are given.", "The remaining notes are on the crystal's structure and ground state.", "Without a U, the gap in r²SCAN+rVV10 of a compound with moments on an open d shell can be several times too narrow.", "r²SCAN+rVV10 can choose the wrong magnetic order, or give one to a crystal that really has none."], "caution": "Some of these results are doubtful; see the notes after them.", "values": {"infrared_active_lines": 16, "strongest_line_cm-1": 176, "its_intensity_km_per_mol": 315, "total_intensity_km_per_mol": 1182, "highest_polar_longitudinal_frequency_cm-1": 265, "lines": [{"frequency_cm-1": 39, "symmetry": "B1u (∥ c)", "relative_intensity": 5, "raman_active": false, "kinetic_energy": "Se 42%, Ba 41%"}, {"frequency_cm-1": 49, "symmetry": "B3g", "relative_intensity": null, "raman_active": true, "kinetic_energy": "Ba 74%, Se 24%"}, {"frequency_cm-1": 55, "symmetry": "Ag", "relative_intensity": null, "raman_active": true, "kinetic_energy": "Ba 45%, Se 36%, Mn 19%"}, {"frequency_cm-1": 56, "symmetry": "B1g", "relative_intensity": null, "raman_active": true, "kinetic_energy": "Ba 61%, Se 29%"}, {"frequency_cm-1": 78, "symmetry": "Au", "relative_intensity": null, "raman_active": false, "kinetic_energy": "Se 82%, Ca 18%"}, {"frequency_cm-1": 88, "symmetry": "B3g", "relative_intensity": null, "raman_active": true, "kinetic_energy": "Se 50%, Mn 33%, Ba 16%"}, {"frequency_cm-1": 90, "symmetry": "B1u (∥ c)", "relative_intensity": 14, "raman_active": false, "kinetic_energy": "Se 57%, Ba 29%"}, {"frequency_cm-1": 92, "symmetry": "B3u (∥ a)", "relative_intensity": 15, "raman_active": false, "kinetic_energy": "Ba 70%, Se 18%"}, {"frequency_cm-1": 98, "symmetry": "B1g", "relative_intensity": null, "raman_active": true, "kinetic_energy": "Se 40%, Mn 32%, Ba 28%"}, {"frequency_cm-1": 104, "symmetry": "B3u (∥ a)", "relative_intensity": 0, "raman_active": false, "kinetic_energy": "Se 70%, Mn 26%"}, {"frequency_cm-1": 106, "symmetry": "B2u (∥ b)", "relative_intensity": 20, "raman_active": false, "kinetic_energy": "Se 48%, Ba 30%, Mn 16%"}, {"frequency_cm-1": 108, "symmetry": "B2g", "relative_intensity": null, "raman_active": true, "kinetic_energy": "Se 100%"}, {"frequency_cm-1": 108, "symmetry": "Ag", "relative_intensity": null, "raman_active": true, "kinetic_energy": "Ba 51%, Se 38%"}, {"frequency_cm-1": 110, "symmetry": "B2u (∥ b)", "relative_intensity": 26, "raman_active": false, "kinetic_energy": "Se 48%, Ba 38%"}, {"frequency_cm-1": 114, "symmetry": "B1g", "relative_intensity": null, "raman_active": true, "kinetic_energy": "Se 89%"}, {"frequency_cm-1": 115, "symmetry": "B1u (∥ c)", "relative_intensity": 0, "raman_active": false, "kinetic_energy": "Se 77%"}, {"frequency_cm-1": 125, "symmetry": "B3g", "relative_intensity": null, "raman_active": true, "kinetic_energy": "Se 94%"}, {"frequency_cm-1": 141, "symmetry": "Ag", "relative_intensity": null, "raman_active": true, "kinetic_energy": "Se 97%"}, {"frequency_cm-1": 152, "symmetry": "B2u (∥ b)", "relative_intensity": 1, "raman_active": false, "kinetic_energy": "Se 86%"}, {"frequency_cm-1": 154, "symmetry": "B3g", "relative_intensity": null, "raman_active": true, "kinetic_energy": "Se 98%"}, {"frequency_cm-1": 160, "symmetry": "Ag", "relative_intensity": null, "raman_active": true, "kinetic_energy": "Se 94%"}, {"frequency_cm-1": 176, "symmetry": "B1u (∥ c)", "relative_intensity": 40, "raman_active": false, "kinetic_energy": "Ca 70%, Se 22%"}, {"frequency_cm-1": 176, "symmetry": "B3u (∥ a)", "relative_intensity": 100, "raman_active": false, "kinetic_energy": "Ca 77%, Se 22%"}, {"frequency_cm-1": 177, "symmetry": "Au", "relative_intensity": null, "raman_active": false, "kinetic_energy": "Ca 82%, Se 18%"}, {"frequency_cm-1": 180, "symmetry": "B2u (∥ b)", "relative_intensity": 11, "raman_active": false, "kinetic_energy": "Ca 59%, Se 33%"}, {"frequency_cm-1": 199, "symmetry": "B1g", "relative_intensity": null, "raman_active": true, "kinetic_energy": "Mn 58%, Se 42%", "motion": "stretches Mn–Se"}, {"frequency_cm-1": 201, "symmetry": "B3u (∥ a)", "relative_intensity": 23, "raman_active": false, "kinetic_energy": "Mn 57%, Se 39%", "motion": "stretches Mn–Se"}, {"frequency_cm-1": 223, "symmetry": "B1u (∥ c)", "relative_intensity": 78, "raman_active": false, "kinetic_energy": "Ca 52%, Se 31%, Mn 17%"}, {"frequency_cm-1": 224, "symmetry": "B2u (∥ b)", "relative_intensity": 31, "raman_active": false, "kinetic_energy": "Ca 64%, Mn 22%"}, {"frequency_cm-1": 225, "symmetry": "Ag", "relative_intensity": null, "raman_active": true, "kinetic_energy": "Mn 63%, Se 36%", "motion": "stretches Mn–Se"}, {"frequency_cm-1": 247, "symmetry": "B3g", "relative_intensity": null, "raman_active": true, "kinetic_energy": "Mn 64%, Se 35%", "motion": "stretches Mn–Se"}, {"frequency_cm-1": 250, "symmetry": "B1u (∥ c)", "relative_intensity": 0, "raman_active": false, "kinetic_energy": "Mn 41%, Ca 38%, Se 20%", "motion": "stretches Mn–Se"}, {"frequency_cm-1": 258, "symmetry": "B2u (∥ b)", "relative_intensity": 10, "raman_active": false, "kinetic_energy": "Ca 47%, Mn 30%, Se 22%", "motion": "stretches Mn–Se"}]}, "structure": {"cell": {"a": 4.281, "b": 14.117, "c": 10.916}, "sites": [["Ba", "4c", 0, 0.2519, 0.25], ["Ca", "4a", 0, 0, 0], ["Mn", "4c", 0, 0.5313, 0.25], ["Se", "4c", 0, 0.9307, 0.25], ["Se", "8f", 0, 0.3635, 0.5675]], "relaxed_in": "r²SCAN+rVV10", "starting_structure": "a calculated one from the Open Quantum Materials Database"}, "ground_state": {"method": "r²SCAN+rVV10", "program": "dft", "energy_above_hull_meV_per_atom": 24, "magnetic_order": "antiferromagnetic"}, "notes_on_the_results": {"notes": ["Those differ slightly, which adds to the error of any difference between the runs, and can by itself fail a check.", "The field's k-mesh was a little too coarse. So HSE06's response is corrected by half of the change that PBEsol+U shows from that mesh to a converged one, since HSE06's electronic permittivity changed by about that share in our tests. Uncorrected, the mean electronic permittivity is 5.18. In our tests HSE06's electronic permittivity was 5% below the measured one in MnO, and 7 to 25% below PBEsol+U's in four oxides.", "The Born charges, as means over directions and each element's atoms, are 2.79 for Ba, 2.14 for Ca, 1.56 for Mn and −2.16 for Se. A line's dipole needn't follow from the mean Born charges, since their principal values run from 1.44 to 2.62 for Ca, from 1.22 to 1.76 for Mn and from −2.72 to −1.84 for Se."]}, "run_times": {"this_property": ["r²SCAN+rVV10 finite-difference Γ-point phonons with their ground state (24 atoms, 24 k-points, spin-polarised): 6.1 min on 16 vCPUs (AMD EPYC).", "r²SCAN+rVV10 single point with Berry-phase polarisation, 22 runs (24 atoms, 48 k-points, spin-polarised): 22 s to 3.0 min each on 16 vCPUs, summing to 30 min.", "HSE06 single point (24 atoms, 8 k-points, spin-polarised): 49 s on 16 vCPUs (AMD EPYC).", "HSE06 DFPT permittivity and Born charges with their ground state (24 atoms, 8 k-points, spin-polarised): 71 min on 32 vCPUs (Intel Xeon).", "PBEsol+U single point (24 atoms, 20 k-points, spin-polarised): 29 s on 4 vCPUs (AMD EPYC).", "PBEsol+U single point (24 atoms, 60 k-points, spin-polarised): 19 s on 16 vCPUs (AMD EPYC).", "PBEsol+U single point with band energies, 3 runs (24 atoms, 60 k-points, spin-polarised): from 17 s (bands at 9 k-points) to 56 s (bands at 29 k-points) on 16 vCPUs (AMD EPYC), summing to 1.9 min.", "PBEsol+U DFPT permittivity and Born charges with their ground state (24 atoms, 8 k-points, spin-polarised): 3.9 min on 16 vCPUs (AMD EPYC).", "PBEsol+U DFPT permittivity and Born charges with their ground state (24 atoms, 24 k-points, further k-points of its own for the field's response, spin-polarised): 1.9 min on 16 vCPUs (AMD EPYC).", "Together these used 50 vCPU-hours."]}}